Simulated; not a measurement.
{"formula": "K3ScGe2O7", "space_group": "P6_3/mmc", "property": "spin–orbit splittings at the band edges", "method": {"name": "r²SCAN with spin–orbit coupling", "program": "dft", "known_error": "In our tests on 11 semiconductors with no atom heavier than tellurium, r²SCAN's split-off energies were typically 5% under the measured ones (in Carrier and Wei, arXiv:cond-mat/0403409), while its gaps are usually too narrow, and its spin splittings have had only one test against measurement (Sakano et al., arXiv:1205.3005)."}, "notes": ["The bands, and so the gap, were made self-consistent with spin–orbit coupling, with no atom moved.", "The crystal has an inversion, which with time reversal keeps every level twofold, so no band's spins are split.", "The remaining notes are on the crystal's structure and ground state.", "The gap in r²SCAN is typically 20 to 30% too narrow, by our tests."], "values": {"r²SCAN_gap_without_the_coupling_eV": 3.85, "r²SCAN_gap_with_the_coupling_eV": 3.85, "valence_top_at": "Γ", "conduction_bottom_at": "Γ", "valence_spin_splitting_meV": 0, "valence_spin_splitting_coefficient_α_eV_Å": 0, "conduction_spin_splitting_meV": 0, "conduction_spin_splitting_coefficient_α_eV_Å": 0}, "structure": {"cell": {"a": 5.767, "c": 14.32}, "sites": [["K", "2b", 0, 0, 0.25], ["K", "4f", "1/3", "2/3", 0.5879], ["Sc", "2a", 0, 0, 0], ["Ge", "4f", "1/3", "2/3", 0.1263], ["O", "2c", "1/3", "2/3", 0.25], ["O", "12k", 0.1676, 0.3352, 0.0897]], "relaxed_in": "r²SCAN", "starting_structure": "a guess, made by putting other elements into another crystal's structure, and relaxing or resizing it with learned potentials"}, "ground_state": {"method": "r²SCAN", "program": "dft", "energy_above_hull_meV_per_atom": 0, "magnetic_order": "none"}, "notes_on_the_results": {"notes": ["Without the coupling, neither edge is a threefold level that lies clear of the other bands, so no split-off energy is given."]}, "run_times": {"this_property": ["r²SCAN+SOC single point with band energies (26 atoms, 32 k-points, with a search for the band edges over many further k-points): 20 s on 16 vCPUs (Intel Xeon)."]}}